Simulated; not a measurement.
{"formula": "Ag2SnSe3", "space_group": "Imm2", "property": "point defect", "of": {"defect": "interstitial Ag"}, "method": {"name": "HSE06 supercell at one k-point, with the atoms held where r²SCAN+rVV10 left them after a search in PBEsol, and corrected for its size", "program": "VASP 6.6.1, with our DFT code for the band gap and the permittivities, and pydefect 0.10.1 for the correction", "known_error": "This sort of defect wasn't checked systematically, but donors' levels deeper than 0.1 eV were 0.3 eV from measured ones on average, and anion vacancies' 0.5 eV; those tests had no host whose gap r²SCAN closes."}, "notes": ["Charges from +3 to −1 were calculated, in a supercell of 48 atoms whose images lie 10.4 Å apart. There, at one mean-value k-point, away from Γ, VASP relaxed ten defect structures with PBEsol, and then, with r²SCAN+rVV10, the best at each charge that the defect held. A relaxation stops, often at its first step in the second functional, once it is predicted to gain under 4 meV more in the first or 8 meV in the second, and that gain is counted. One that runs out of steps may have up to 50 meV left. The size correction (after Kumagai and Oba) uses a static permittivity of 10.0 to 13.0 by axis, from our DFT code's perturbation theory with r²SCAN. That functional gives this crystal next to no gap, so the permittivity is a rough one, from a coarse k-mesh that avoids the points of high symmetry, and with the response to a field in HSE06.", "Where Ag has a partly filled d or f shell, its levels are less sure, since its structures and spins are r²SCAN's, and a hybrid too can misplace such a shell.", "The values leave out spin–orbit coupling.", "The remaining notes are on the crystal's structure and ground state.", "r²SCAN+rVV10 puts Cu's and Ag's filled d levels too high, so such a compound's gap is typically 0.6 to 1.1 eV too narrow, and can close."], "caution": "Some of these results are doubtful; see the notes after them.", "structure": {"cell": {"a": 4.216, "b": 12.638, "c": 6.156}, "sites": [["Ag", "4d", 0, 0.3357, 0], ["Sn", "2a", 0, 0, 0.0338], ["Se", "2b", 0, 0.5, 0.2707], ["Se", "4d", 0, 0.1679, 0.2512]], "relaxed_in": "r²SCAN+rVV10", "starting_structure": "a calculated one from the Open Quantum Materials Database"}, "values": {"host_band_gap_eV": 0.11, "stable_charges": [1, 0], "transition_levels": [{"charges": "+1/0", "above_valence_band_eV": 0.05, "below_conduction_band_eV": 0.06, "kind": "shallow donor"}]}, "ground_state": {"method": "r²SCAN+rVV10", "program": "our DFT code", "energy_above_hull_meV_per_atom": 34, "magnetic_order": "none"}, "notes_on_the_results": {"notes": ["VASP then ran HSE06 on two of the defect's structures and on the perfect cell, with the atoms held. Those are the states that were stable in r²SCAN or might become so, and the hybrid hasn't tested any other charge. The valence-band top is the perfect cell's highest level, moved by r²SCAN's step from its k-point to the true top, and the gap of 0.1 eV is HSE06's by our DFT code.", "As the Fermi level rises through the gap, the defect's charge goes from +1 to 0. (+1/0) is shallow: no deeper state of its electron was found, and a hydrogen-like model with a calculated band mass of 0.54 free-electron masses binds it by roughly 0.06 eV. No negative state was found to be stable in the gap.", "Counting from the valence-band top, the study from r²SCAN+rVV10's energies, in the same gap, has (+1/0) shallow, about 0.06 eV from the conduction-band bottom by a hydrogen-like model.", "At a charge of +1, it has 3 Se at 2.63 to 2.72 Å and 3 Ag at 2.73 Å.", "Only its likeliest places were calculated, so a lower one may have been missed. With so narrow a gap in r²SCAN the bands are far from parabolic, so the band mass is rough, and so is a shallow level's depth. Only the nearest neighbours are listed, so longer bonds may be left out.", "A shallow level's depth isn't the hybrid's own, since the model takes its mass and permittivity from the study in r²SCAN. The level (+1/0) lies so near the valence-band top that the charge +1 may not be stable.", "In r²SCAN+rVV10 the crystal's bands meet or nearly do, so its step to the valence-band top is rough.", "The remaining notes are on the crystal's structure and ground state.", "Another structure of this formula, one built by analogy in space group Cc, lies 16 meV per atom below the crystal."]}, "run_times": {"this_property": ["Our DFT code, r²SCAN single point, 2 runs (6 atoms): 8 s (72 k-points) and 24 s (540 k-points) on 4 vCPUs (AMD EPYC).", "Our DFT code, r²SCAN single point with band energies, 2 runs (6 atoms, 320 k-points): 13 s (bands at 210 k-points) and 27 s (bands at 711 k-points) on 16 vCPUs (AMD EPYC).", "Our DFT code, r²SCAN single point with band energies, 3 runs (6 atoms): from 12 s (135 k-points, bands at 4 k-points) to 23 s (320 k-points, bands at 36 k-points) on 4 vCPUs (AMD EPYC), summing to 56 s.", "Our DFT code, HSE06 single point with band energies, 3 runs (6 atoms, 135 k-points): from 2.1 min (bands at 5 k-points) to 2.4 min (bands at 7 k-points) on 16 vCPUs (AMD EPYC), summing to 6.8 min.", "Our DFT code, HSE06 single point (6 atoms, 135 k-points): 65 s on 16 vCPUs (AMD EPYC).", "Our DFT code, r²SCAN DFPT permittivity and Born charges with their ground state, stopped by an error (6 atoms, 48 k-points): 79 s on 16 vCPUs (AMD EPYC).", "Our DFT code, HSE06 DFPT permittivity and Born charges with their ground state (6 atoms, 48 k-points): 24 min on 16 vCPUs (AMD EPYC).", "Our DFT code, r²SCAN DFPT Γ-point phonons with their ground state (6 atoms, 48 k-points): 8.5 min on 4 vCPUs (AMD EPYC).", "pydefect, finite-size charge corrections, 11 runs: 2 to 3 s each on 4 vCPUs, summing to 26 s.", "Its runs, timed or not, include those on the perfect crystal, and the semilocal search for the defect's structures."]}}